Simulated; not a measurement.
{"material": "amorphous SiO₂/largely crystalline HfO₂ with an oxide layer of 75% Al and 25% Ti", "family": "dipole layers between amorphous silica and largely crystalline hafnia", "design": {"dopant": "Al", "codopant": "Ti", "share": 25}, "added_cations_1e14_per_cm2": {"Al": 5.44, "Ti": 1.81}, "method": "Learned potentials made this structure. NEP89 quenched the two films, and PET-MAD relaxed them, and then, with every mass set to 25 u, melted the middle of the stack at 5000 K, held it at 3200 K for 4.5 ps, cooled it to 1400 K in 9 ps and then to 100 K, and relaxed it. r²SCAN at 500 eV (PAW, Γ point, dipole correction) then relaxed it for up to 12 steps, towards 0.12 eV/Å. Atoms tagged 0 stayed where the potentials put them, and those tagged 2 moved as one body. The undoped stacks' and crystalline oxides' values were calculated beforehand in the DFT code, with the same PAW files. A threshold shift is the vacuum step of a blank, which is the same stack with a layer of HfO₂, less this stack's.", "check_against_measurements": "This method missed its check: for six elements, differences between mean shifts were 0.32 V off, where 0.25 was allowed and predicting no change gives 0.44. That supports a large change's direction, and not its size. The other quantities are unchecked. Measured with Al alone, in other stacks: +40 mV for each 10¹⁴/cm² (Suarez-Segovia et al., IEEE Electron Device Letters), and +0.12 V for 0.56 nm of its oxide (Zheng et al., IEEE Transactions on Electron Devices, 2022). Measured with Ti alone, in other stacks: about +0.25 V for 1 nm of its oxide (Maeng et al., Applied Physics Letters 96, 082905, 2010).", "limits": "There is no silicon channel, gate metal or fixed charge, and the layer was put at the interface by hand. The potentials have no explicit long-range electrostatics. PET-MAD's energies favour large dipoles more than r²SCAN's do, so it probably exaggerates differences between layers. The slab's free faces can set its gap. The melt's height is fixed by an assumed volume for each oxide, which the added thickness mostly repeats.", "note": "This is one small glass. Its step scatters from glass to glass by 0.6 to 1.2 V, depending on the layer, so only the mean of many is a prediction. A state's shares are as the DFT code divides it among the atoms, and another division would give other shares.", "zero_of_the_shifts": "The blank only adds HfO₂ to HfO₂, which should shift nothing, yet its vacuum step lies 0.26 ± 0.05 V from that of the stack with no layer, for an unknown cause. So the zero of these shifts is unsure by about that much, and those from the blank were mostly more negative than the measured ones.", "threshold_shift_of_all_cells_V": {"mean": 0.167, "standard_error": 0.069, "cells": 128, "mean_from_the_stack_with_no_layer": 0.431}, "r2SCAN": {"vacuum_step_hafnia_less_silica_eV": -2.095, "slab_gap_eV": 3.128, "highest_filled_state_shares": {"O": 0.94, "Si": 0.02, "Hf": 0.0, "Ti": 0.0, "Al": 0.04}, "lowest_empty_state_shares": {"O": 0.22, "Si": 0.0, "Hf": 0.05, "Ti": 0.72, "Al": 0.0}, "threshold_shift_V": 0.575, "largest_force_left_eV_per_angstrom": 0.11, "dopants": {"Al": {"effective_coordination_number": 4.25, "oxygen_bond_angstrom": 1.785, "share_of_its_oxygens_on_Si": 0.3, "share_of_its_oxygens_on_Hf": 0.61}, "Ti": {"effective_coordination_number": 3.71, "oxygen_bond_angstrom": 1.813, "share_of_its_oxygens_on_Si": 0.14, "share_of_its_oxygens_on_Hf": 0.57}}, "Si_O_Si_bridges": 43, "oxygens_on_one_Si": 10, "O_O_bonds": 0}, "structure_from_the_learned_potentials": {"cell_angstrom": [10.5, 10.5, 29.0], "elements": "O Si O Si O O O Si O O Si Si O O Si Si O Si O Si O O O O O O Si O O Si Si O Si O O O O O O O O O Si O Si Si Si Si O O O O O O O O Si Si O O O O Si Si O O Si O O O O Si O O Hf O Hf O O O O O O O Hf Hf O Hf O O O O O O O O O O O Hf O Hf O O O Hf Hf O Hf O Hf O O O O Hf O O O O O Hf Hf Hf O Hf O Hf O O O O O Hf Hf O Hf Hf Hf O Hf O Hf O Ti O O Al Al O O O Ti O Al Al Al O O O O Al O O O", "tags": "100110101110011100010110001110011100100000011001011110001000101100111110121121111111111222122111222222212111222122212121222111112221211222211122111111111111111111111", "positions_angstrom": [[6.079, 1.682, 12.411], [8.084, 5.656, 6.735], [2.458, 1.23, 7.931], [0.194, 1.048, 11.746], [4.294, 6.137, 10.063], [4.621, 7.228, 5.64], [2.523, 3.276, 10.003], [8.967, 0.831, 7.319], [3.905, 7.206, 12.365], [5.761, 8.061, 10.5], [3.152, 3.671, 11.44], [7.81, 8.662, 6.936], [7.625, 8.585, 8.57], [8.348, 6.634, 10.663], [2.352, 6.675, 12.244], [6.562, 9.192, 9.72], [8.011, 5.58, 8.363], [2.859, 3.557, 5.902], [8.404, 7.239, 6.408], [8.011, 6.353, 12.232], [5.014, 1.647, 7.378], [8.694, 7.524, 13.051], [9.787, 2.393, 11.982], [6.356, 9.006, 6.304], [0.539, 3.223, 8.1], [4.599, 8.04, 8.103], [6.004, 2.785, 11.232], [7.432, 3.454, 11.118], [9.129, 0.973, 15.381], [5.016, 5.669, 6.054], [3.93, 6.607, 8.53], [4.115, 0.128, 11.899], [1.226, 7.376, 9.347], [2.542, 4.991, 12.274], [9.648, 1.973, 6.371], [4.716, 5.544, 7.632], [1.137, 1.082, 10.333], [10.43, 6.488, 9.087], [6.643, 5.344, 5.97], [5.637, 10.237, 8.893], [2.336, 6.854, 8.287], [2.965, 3.714, 7.514], [6.07, 1.26, 8.525], [4.859, 1.986, 17.871], [5.121, 6.849, 11.318], [10.417, 3.417, 6.581], [4.815, 8.59, 6.574], [9.873, 10.085, 15.795], [9.85, 0.458, 8.614], [9.9, 10.21, 11.145], [0.206, 10.267, 17.231], [2.892, 2.668, 12.731], [1.762, 7.102, 10.819], [3.967, 4.629, 5.307], [7.546, 1.38, 7.878], [0.984, 8.976, 9.179], [5.743, 0.09, 12.15], [3.644, 0.997, 6.789], [3.87, 9.921, 6.359], [9.304, 4.615, 6.35], [4.77, 3.824, 11.439], [1.226, 3.705, 5.598], [9.09, 5.749, 9.561], [8.952, 3.723, 11.554], [8.76, 9.914, 6.532], [3.258, 1.998, 5.542], [0.26, 10.31, 9.734], [6.877, 10.164, 11.017], [5.742, 2.185, 9.767], [9.622, 4.361, 10.221], [8.686, 10.346, 19.498], [2.073, 2.758, 8.466], [3.476, 4.297, 18.294], [3.296, 9.006, 21.871], [8.346, 8.697, 18.377], [8.806, 5.032, 19.347], [1.544, 7.892, 22.157], [1.63, 7.616, 19.801], [8.568, 7.498, 20.052], [2.371, 1.749, 17.704], [0.006, 9.17, 14.697], [7.602, 1.924, 17.811], [5.106, 2.401, 20.112], [1.552, 5.005, 19.876], [3.301, 1.012, 19.421], [3.362, 6.002, 19.63], [1.392, 10.416, 19.67], [10.295, 10.479, 23.259], [8.543, 4.076, 23.686], [5.042, 4.076, 23.693], [5.572, 0.722, 15.699], [8.546, 1.27, 23.634], [1.546, 9.33, 23.683], [1.734, 7.741, 16.51], [2.147, 3.317, 15.73], [10.108, 2.774, 18.255], [10.294, 9.006, 21.87], [8.543, 9.328, 23.685], [5.044, 6.519, 23.636], [3.296, 5.226, 23.262], [10.291, 1.229, 21.675], [3.296, 10.475, 23.262], [1.541, 6.52, 23.628], [8.412, 2.364, 20.096], [1.54, 1.272, 23.632], [10.281, 1.199, 19.556], [10.443, 6.205, 19.556], [10.14, 7.686, 18.011], [6.794, 10.477, 23.262], [3.297, 3.756, 21.871], [8.542, 2.641, 22.16], [6.654, 9.999, 17.997], [6.79, 3.757, 21.872], [3.296, 1.229, 21.68], [5.045, 9.327, 23.689], [1.546, 3.6, 18.185], [6.789, 6.48, 21.68], [4.923, 7.638, 20.059], [6.792, 9.008, 21.87], [1.602, 2.401, 19.993], [10.294, 6.478, 21.675], [8.543, 7.892, 22.159], [6.793, 5.225, 23.264], [1.458, 9.01, 18.237], [5.11, 5.078, 19.973], [7.408, 0.66, 16.345], [3.864, 6.983, 17.864], [5.034, 8.74, 18.413], [1.547, 4.078, 23.685], [3.295, 6.48, 21.678], [5.048, 1.27, 23.638], [1.168, 0.676, 12.933], [8.545, 6.517, 23.629], [3.761, 1.859, 16.154], [6.918, 5.975, 19.601], [10.295, 3.754, 21.87], [5.044, 7.889, 22.16], [1.546, 2.64, 22.158], [10.295, 5.226, 23.258], [4.523, 3.263, 14.94], [6.684, 1.016, 19.531], [5.004, 10.33, 19.8], [5.043, 2.639, 22.162], [6.793, 1.231, 21.678], [3.058, 4.057, 14.379], [3.301, 9.776, 18.033], [8.76, 4.921, 12.646], [5.088, 3.627, 18.765], [4.838, 9.914, 14.764], [5.943, 9.698, 13.476], [9.855, 6.481, 15.244], [8.466, 9.35, 16.413], [3.433, 7.185, 16.082], [4.62, 8.543, 15.851], [8.393, 3.408, 18.608], [2.887, 0.858, 12.93], [10.19, 7.588, 13.955], [3.363, 5.782, 15.004], [6.765, 7.414, 18.173], [3.366, 0.439, 14.618], [6.75, 4.234, 18.386], [0.271, 6.671, 16.591], [1.324, 7.154, 13.345], [6.349, 6.219, 12.2], [0.577, 5.333, 17.643]]}, "structure_after_r2SCAN": {"cell_angstrom": [10.5, 10.5, 29.0], "elements": "O Si O Si O O O Si O O Si Si O O Si Si O Si O Si O O O O O O Si O O Si Si O Si O O O O O O O O O Si O Si Si Si Si O O O O O O O O Si Si O O O O Si Si O O Si O O O O Si O O Hf O Hf O O O O O O O Hf Hf O Hf O O O O O O O O O O O Hf O Hf O O O Hf Hf O Hf O Hf O O O O Hf O O O O O Hf Hf Hf O Hf O Hf O O O O O Hf Hf O Hf Hf Hf O Hf O Hf O Ti O O Al Al O O O Ti O Al Al Al O O O O Al O O O", "tags": "100110101110011100010110001110011100100000011001011110001000101100111110121121111111111222122111222222212111222122212121222111112221211222211122111111111111111111111", "positions_angstrom": [[6.006, 1.539, 12.431], [8.084, 5.656, 6.735], [2.458, 1.23, 7.931], [0.237, 1.006, 11.764], [4.32, 6.118, 10.055], [4.621, 7.228, 5.64], [2.56, 3.214, 9.995], [8.967, 0.831, 7.319], [3.926, 7.097, 12.373], [5.761, 8.059, 10.511], [3.202, 3.566, 11.426], [7.81, 8.662, 6.936], [7.625, 8.585, 8.57], [8.393, 6.638, 10.692], [2.386, 6.536, 12.209], [6.561, 9.176, 9.695], [8.011, 5.58, 8.363], [2.859, 3.557, 5.902], [8.404, 7.239, 6.408], [8.055, 6.337, 12.255], [5.014, 1.647, 7.378], [8.755, 7.453, 13.143], [9.913, 2.402, 12.013], [6.356, 9.006, 6.304], [0.539, 3.223, 8.1], [4.599, 8.04, 8.103], [6.029, 2.679, 11.282], [7.482, 3.293, 11.281], [9.274, 0.633, 15.478], [5.016, 5.669, 6.054], [3.93, 6.607, 8.53], [4.112, -0.033, 11.809], [1.23, 7.374, 9.352], [2.559, 4.864, 12.212], [9.648, 1.973, 6.371], [4.716, 5.544, 7.632], [1.172, 1.035, 10.354], [10.43, 6.488, 9.087], [6.643, 5.344, 5.97], [5.637, 10.237, 8.893], [2.336, 6.854, 8.287], [2.965, 3.714, 7.514], [6.07, 1.26, 8.525], [5.024, 1.54, 17.824], [5.153, 6.818, 11.312], [10.417, 3.417, 6.581], [4.815, 8.59, 6.574], [10.043, 9.765, 15.884], [9.85, 0.458, 8.614], [9.888, 10.217, 11.149], [0.311, 9.895, 17.385], [2.96, 2.508, 12.692], [1.775, 7.074, 10.825], [3.967, 4.629, 5.307], [7.546, 1.38, 7.878], [0.984, 8.976, 9.179], [5.736, -0.05, 12.084], [3.644, 0.997, 6.789], [3.87, 9.921, 6.359], [9.304, 4.615, 6.35], [4.816, 3.75, 11.488], [1.226, 3.705, 5.598], [9.09, 5.745, 9.561], [9.002, 3.684, 11.582], [8.76, 9.914, 6.532], [3.258, 1.998, 5.542], [0.25, 10.303, 9.736], [6.924, 10.139, 10.976], [5.782, 2.176, 9.783], [9.567, 4.326, 10.202], [8.838, 9.851, 19.506], [2.073, 2.758, 8.466], [3.66, 3.828, 18.262], [3.494, 8.482, 21.841], [8.51, 8.229, 18.344], [8.984, 4.539, 19.376], [1.742, 7.368, 22.126], [1.811, 7.13, 19.787], [8.753, 7.009, 20.018], [2.53, 1.297, 17.662], [0.246, 8.896, 14.795], [7.773, 1.447, 17.822], [5.312, 1.914, 20.075], [1.726, 4.528, 19.839], [3.48, 0.544, 19.374], [3.554, 5.517, 19.583], [1.586, 9.937, 19.698], [10.493, 9.955, 23.229], [8.741, 3.553, 23.655], [5.24, 3.552, 23.663], [5.692, 0.329, 15.637], [8.744, 0.747, 23.604], [1.745, 8.807, 23.653], [1.893, 7.331, 16.516], [2.296, 2.935, 15.697], [10.283, 2.328, 18.245], [10.492, 8.483, 21.84], [8.741, 8.805, 23.655], [5.242, 5.995, 23.606], [3.494, 4.702, 23.231], [10.489, 0.705, 21.645], [3.494, 9.952, 23.232], [1.739, 5.996, 23.598], [8.608, 1.87, 20.073], [1.738, 0.748, 23.602], [10.461, 0.697, 19.485], [10.616, 5.724, 19.521], [10.313, 7.238, 17.998], [6.993, 9.953, 23.232], [3.495, 3.233, 21.84], [8.741, 2.117, 22.129], [6.809, 9.533, 17.954], [6.988, 3.234, 21.842], [3.494, 0.706, 21.649], [5.243, 8.804, 23.659], [1.709, 3.143, 18.159], [6.987, 5.956, 21.65], [5.111, 7.133, 20.027], [6.99, 8.484, 21.839], [1.793, 1.914, 19.956], [10.492, 5.955, 21.645], [8.741, 7.368, 22.129], [6.991, 4.702, 23.233], [1.625, 8.547, 18.269], [5.293, 4.586, 19.942], [7.514, 0.23, 16.335], [4.05, 6.54, 17.815], [5.207, 8.279, 18.402], [1.745, 3.554, 23.655], [3.494, 5.956, 21.648], [5.246, 0.746, 23.608], [1.198, 0.575, 12.951], [8.744, 5.994, 23.599], [3.92, 1.504, 16.106], [7.093, 5.495, 19.567], [10.493, 3.231, 21.84], [5.242, 7.366, 22.13], [1.744, 2.117, 22.128], [10.493, 4.702, 23.228], [4.678, 2.938, 14.916], [6.878, 0.523, 19.523], [5.193, 9.843, 19.783], [5.241, 2.116, 22.132], [6.991, 0.708, 21.648], [3.2, 3.714, 14.372], [3.463, 9.306, 18.042], [8.81, 4.904, 12.644], [5.274, 3.149, 18.734], [4.9, 9.583, 14.664], [5.95, 9.446, 13.329], [9.988, 6.171, 15.221], [8.653, 8.954, 16.413], [3.591, 6.829, 16.048], [4.73, 8.214, 15.773], [8.57, 2.932, 18.598], [2.922, 0.68, 12.881], [10.285, 7.364, 14.0], [3.499, 5.446, 14.963], [6.94, 6.949, 18.148], [3.457, 0.164, 14.548], [6.938, 3.762, 18.366], [0.44, 6.253, 16.558], [1.381, 6.938, 13.35], [6.392, 6.196, 12.194], [0.757, 4.901, 17.599]]}, "run_times": ["melt and quench of 2 cells with the learned potential PET-MAD, 64 runs (165 atoms): 2,324 to 6,083 s each on 4 vCPUs (AMD EPYC, Intel Xeon).", "r²SCAN relaxation, 128 runs (165 atoms): 109 to 715 s each on 16 vCPUs (AMD EPYC, Intel Xeon).", "HSE06 single point, 4 runs (165 atoms): 461 to 932 s each on 16 vCPUs (AMD EPYC, Intel Xeon)."]}